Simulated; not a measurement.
{"formula": "Ca2SiS4", "space_group": "Pnma", "property": "phonon spectrum", "method": {"name": "harmonic phonons by finite displacements in r²SCAN", "program": "The DFT code for the forces and phonopy 4.13 for the interpolation, with our own scripts for the force constants and sums", "known_error": "In our tests of r²SCAN on insulators without moments, the highest optical frequency at Γ, without any longitudinal shift, was typically 1.3% from the measured one (91 crystals) and the entropy at 298 K 1.2% (62), with nine in ten within about 6 and 4%, but one soft polar mode was 30% too low."}, "notes": ["The force constants are from frozen waves at 8 distinct wavevectors, on a superlattice that is at least 12 Å across.", "The LO–TO splitting is from Born charges and ε∞ found by perturbation theory with r²SCAN.", "The optical frequencies at Γ are without the shift of the longitudinal modes.", "The sums over the modes are given whether or not the crystal survives to each temperature, and leave out anharmonicity and thermal expansion.", "An instability between the calculated wavevectors could be missed, as could a weak one to a uniform strain.", "The Debye temperature is that of a Debye spectrum with the same mean frequency, and can lie far from the usual one, which rests on the sound waves.", "The dispersion's lines are in the reciprocal axes of the conventional cell, and run from Γ up to the wave that doubles the primitive cell. A point with * is interpolated, which is least sure for the lowest branches, and can make a real mode imaginary. At ζ = 0 the longitudinal modes have their shift for that direction.", "Wavevectors q are in the reciprocal axes of the conventional cell.", "The remaining notes are on the crystal's structure and ground state.", "The gap in r²SCAN is typically 20 to 30% too narrow, by our tests."], "caution": "The crystal's structure or ground state is in some doubt; see the notes after the results.", "structure": {"cell": {"a": 13.585, "b": 8.19, "c": 6.218}, "sites": [["Ca", "4a", 0, 0, 0], ["Ca", "4c", 0.227, 0.25, 0.4828], ["Si", "4c", 0.4067, 0.25, 0.9055], ["S", "4c", 0.0532, 0.25, 0.7223], ["S", "4c", 0.4074, 0.25, 0.2455], ["S", "8d", 0.167, 0.5438, 0.2688]], "relaxed_in": "r²SCAN", "starting_structure": "a calculated one from the Materials Project"}, "values": {"has_imaginary_modes": false, "highest_frequency_cm-1": 575, "optical_frequencies_at_gamma_cm-1": [48, 70, 71, 72, 74, 86, 94, 100, 104, 107, 108, 112, 118, 119, 131, 135, 137, 139, 146, 147, 153, 156, 158, 162, 164, 173, 180, 183, 186, 187, 187, 191, 197, 205, 205, 206, 210, 212, 214, 215, 215, 216, 219, 221, 231, 237, 242, 242, 242, 243, 254, 262, 262, 266, 268, 270, 271, 272, 276, 279, 285, 303, 305, 306, 309, 398, 398, 399, 401, 489, 491, 493, 496, 505, 506, 508, 530, 531, 537, 538, 539], "highest_longitudinal_frequency_at_gamma_cm-1": 575, "frequencies_at_zone_boundary_cm-1": {"q = (1/2, 0, 0)": [33, 33, 39, 39, 60, 60, 68, 68, 90, 90, 98, 98, 114, 114, 116, 116, 129, 129, 130, 130, 138, 138, 153, 153, 159, 159, 170, 170, 172, 172, 179, 179, 191, 191, 199, 199, 201, 201, 208, 208, 210, 210, 217, 217, 227, 227, 229, 229, 239, 239, 243, 243, 251, 251, 266, 266, 266, 266, 272, 272, 276, 276, 289, 289, 304, 304, 307, 307, 398, 398, 399, 399, 490, 490, 494, 494, 507, 507, 531, 531, 535, 535, 541, 541], "q = (0, 0, 1/2)": [50, 50, 70, 70, 72, 72, 79, 79, 88, 88, 94, 94, 109, 109, 114, 114, 126, 126, 137, 137, 143, 143, 152, 152, 163, 163, 166, 166, 169, 169, 178, 178, 182, 182, 186, 186, 200, 200, 206, 206, 208, 208, 219, 219, 223, 223, 235, 235, 238, 238, 251, 251, 251, 251, 260, 260, 266, 266, 268, 268, 274, 274, 276, 276, 295, 295, 319, 319, 400, 400, 401, 401, 498, 498, 501, 501, 502, 502, 512, 512, 546, 546, 568, 568], "q = (1/2, 0, 1/2)": [50, 50, 61, 61, 69, 69, 91, 91, 92, 92, 97, 97, 97, 97, 122, 122, 132, 132, 134, 134, 138, 138, 146, 146, 158, 158, 170, 170, 172, 172, 180, 180, 182, 182, 187, 187, 202, 202, 203, 203, 211, 211, 216, 216, 224, 224, 231, 231, 245, 245, 247, 247, 254, 254, 258, 258, 267, 267, 269, 269, 272, 272, 274, 274, 299, 299, 317, 317, 401, 401, 401, 401, 499, 499, 502, 502, 505, 505, 508, 508, 546, 546, 567, 567], "q = (0, 1/2, 0)": [54, 54, 63, 63, 70, 70, 81, 81, 81, 81, 99, 99, 112, 112, 121, 121, 123, 123, 135, 135, 139, 139, 147, 147, 161, 161, 176, 176, 177, 177, 184, 184, 191, 191, 191, 191, 201, 201, 205, 205, 209, 209, 209, 209, 220, 220, 229, 229, 238, 238, 242, 242, 249, 249, 250, 250, 268, 268, 272, 272, 285, 285, 294, 294, 304, 304, 308, 308, 398, 398, 400, 400, 490, 490, 495, 495, 520, 520, 526, 526, 533, 533, 534, 534], "q = (1/2, 1/2, 0)": [55, 55, 55, 55, 73, 73, 73, 73, 96, 96, 96, 96, 119, 119, 119, 119, 126, 126, 126, 126, 142, 142, 142, 142, 169, 169, 169, 169, 179, 179, 179, 179, 192, 192, 192, 192, 204, 204, 204, 204, 213, 213, 213, 213, 221, 221, 221, 221, 240, 240, 240, 240, 250, 250, 250, 250, 271, 271, 271, 271, 287, 287, 287, 287, 307, 307, 307, 307, 399, 399, 399, 399, 492, 492, 492, 492, 523, 523, 523, 523, 534, 534, 534, 534], "q = (1/2, 1/2, 1/2)": [64, 64, 64, 64, 90, 90, 90, 90, 94, 94, 94, 94, 115, 115, 115, 115, 127, 127, 127, 127, 135, 135, 135, 135, 170, 170, 170, 170, 181, 181, 181, 181, 192, 192, 192, 192, 197, 197, 197, 197, 211, 211, 211, 211, 221, 221, 221, 221, 246, 246, 246, 246, 256, 256, 256, 256, 268, 268, 268, 268, 276, 276, 276, 276, 302, 302, 302, 302, 401, 401, 401, 401, 504, 504, 504, 504, 507, 507, 507, 507, 553, 553, 553, 553], "q = (0, 1/2, 1/2)": [65, 65, 74, 74, 85, 85, 88, 88, 92, 92, 96, 96, 113, 113, 114, 114, 121, 121, 126, 126, 131, 131, 148, 148, 162, 162, 176, 176, 177, 177, 188, 188, 188, 188, 189, 189, 197, 197, 198, 198, 210, 210, 212, 212, 220, 220, 226, 226, 245, 245, 247, 247, 256, 256, 256, 256, 266, 266, 269, 269, 274, 274, 278, 278, 298, 298, 306, 306, 401, 401, 402, 402, 498, 498, 506, 506, 508, 508, 509, 509, 550, 550, 556, 556]}, "dispersion_cm-1": {"(ζ, 0, 0)": {"ζ = 0": [0, 0, 0, 48, 69, 72, 72, 74, 86, 94, 100, 104, 107, 108, 112, 118, 119, 131, 136, 137, 140, 146, 147, 153, 156, 158, 162, 164, 173, 180, 183, 186, 187, 187, 191, 197, 205, 206, 207, 210, 212, 214, 215, 216, 219, 221, 231, 235, 237, 242, 242, 243, 253, 254, 263, 267, 269, 270, 271, 272, 273, 276, 285, 292, 303, 305, 306, 309, 398, 398, 399, 401, 489, 491, 493, 496, 506, 508, 530, 531, 534, 537, 538, 543], "ζ = 1/4*": [17, 20, 30, 45, 59, 65, 72, 81, 83, 95, 97, 100, 105, 112, 116, 118, 123, 131, 134, 134, 137, 142, 149, 155, 157, 159, 164, 167, 173, 178, 181, 182, 183, 194, 195, 200, 202, 205, 207, 208, 208, 212, 216, 218, 222, 224, 232, 234, 235, 242, 243, 243, 252, 252, 264, 266, 267, 268, 272, 272, 275, 276, 286, 291, 303, 306, 306, 308, 398, 398, 399, 400, 489, 491, 493, 495, 506, 507, 530, 531, 534, 536, 540, 543], "ζ = 1/2": [33, 33, 39, 39, 60, 60, 68, 68, 90, 90, 98, 98, 114, 114, 116, 116, 129, 129, 130, 130, 138, 138, 153, 153, 159, 159, 170, 170, 172, 172, 179, 179, 191, 191, 199, 199, 201, 201, 208, 208, 210, 210, 217, 217, 227, 227, 229, 229, 239, 239, 243, 243, 251, 251, 266, 266, 266, 266, 272, 272, 276, 276, 289, 289, 304, 304, 307, 307, 398, 398, 399, 399, 490, 490, 494, 494, 507, 507, 531, 531, 535, 535, 541, 541]}, "(0, ζ, 0)": {"ζ = 0": [0, 0, 0, 48, 69, 71, 72, 75, 86, 94, 101, 104, 107, 108, 112, 118, 123, 131, 135, 137, 139, 146, 147, 153, 156, 158, 162, 164, 173, 180, 183, 186, 187, 187, 191, 199, 205, 205, 206, 212, 214, 215, 215, 216, 216, 219, 225, 231, 237, 242, 242, 242, 254, 254, 262, 263, 267, 269, 270, 272, 276, 279, 285, 300, 303, 305, 306, 309, 398, 398, 399, 401, 491, 493, 496, 505, 506, 508, 528, 530, 531, 537, 538, 539], "ζ = 1/4*": [29, 33, 55, 59, 66, 71, 72, 73, 88, 96, 96, 98, 112, 113, 116, 123, 123, 126, 128, 130, 134, 147, 150, 151, 161, 163, 167, 172, 174, 179, 181, 185, 188, 189, 191, 198, 199, 201, 206, 210, 212, 213, 213, 213, 218, 223, 225, 228, 237, 242, 242, 244, 248, 250, 256, 260, 266, 268, 269, 273, 278, 287, 289, 298, 303, 305, 307, 308, 398, 398, 399, 401, 491, 492, 493, 500, 513, 516, 525, 531, 532, 534, 536, 537], "ζ = 1/2": [54, 54, 63, 63, 70, 70, 81, 81, 81, 81, 99, 99, 112, 112, 121, 121, 123, 123, 135, 135, 139, 139, 147, 147, 161, 161, 176, 176, 177, 177, 184, 184, 191, 191, 191, 191, 201, 201, 205, 205, 209, 209, 209, 209, 220, 220, 229, 229, 238, 238, 242, 242, 249, 249, 250, 250, 268, 268, 272, 272, 285, 285, 294, 294, 304, 304, 308, 308, 398, 398, 400, 400, 490, 490, 495, 495, 520, 520, 526, 526, 533, 533, 534, 534]}, "(0, 0, ζ)": {"ζ = 0": [0, 0, 0, 48, 69, 71, 72, 74, 86, 94, 100, 104, 107, 108, 112, 118, 119, 131, 135, 137, 139, 146, 147, 153, 156, 158, 162, 164, 173, 180, 183, 186, 187, 187, 191, 197, 205, 206, 210, 211, 212, 214, 215, 216, 219, 221, 231, 237, 242, 242, 242, 243, 244, 254, 262, 263, 267, 269, 270, 271, 272, 277, 279, 285, 303, 306, 309, 324, 398, 398, 401, 401, 489, 491, 493, 496, 505, 506, 508, 530, 537, 538, 539, 575], "ζ = 1/4*": [43, 45, 47, 65, 66, 75, 80, 83, 84, 86, 93, 95, 97, 112, 116, 122, 124, 126, 135, 137, 140, 140, 151, 157, 158, 159, 165, 167, 168, 171, 177, 178, 183, 186, 196, 198, 198, 200, 205, 206, 207, 212, 219, 225, 225, 230, 232, 236, 236, 241, 246, 247, 248, 252, 259, 263, 264, 265, 272, 272, 273, 273, 274, 278, 301, 304, 307, 325, 398, 399, 402, 402, 492, 495, 496, 501, 504, 505, 507, 523, 540, 543, 553, 574], "ζ = 1/2": [50, 50, 70, 70, 72, 72, 79, 79, 88, 88, 94, 94, 109, 109, 114, 114, 126, 126, 137, 137, 143, 143, 152, 152, 163, 163, 166, 166, 169, 169, 178, 178, 182, 182, 186, 186, 200, 200, 206, 206, 208, 208, 219, 219, 223, 223, 235, 235, 238, 238, 251, 251, 251, 251, 260, 260, 266, 266, 268, 268, 274, 274, 276, 276, 295, 295, 319, 319, 400, 400, 401, 401, 498, 498, 501, 501, 502, 502, 512, 512, 546, 546, 568, 568]}}, "density_of_states": {"bin_width_cm-1": 40, "percent_of_modes": [1, 7, 11, 11, 14, 14, 17, 6, 0, 2, 3, 0, 9, 5, 1]}, "mean_frequency_cm-1": 243, "mean_frequency_by_element_cm-1": {"Ca": 175, "Si": 393, "S": 239}, "debye_temperature_of_the_mean_frequency_K": 465, "widest_gap_cm-1": 87, "branch_groups": [{"branches": 68, "range_cm-1": [0, 325], "kinetic_energy_percent": {"S": 59, "Ca": 35}}, {"branches": 4, "range_cm-1": [398, 402], "kinetic_energy_percent": {"S": 98}}, {"branches": 12, "range_cm-1": [489, 575], "kinetic_energy_percent": {"Si": 64, "S": 35}}], "zero_point_energy_meV_per_atom": 45.1, "vibrational_free_energy_meV_per_atom": {"50 K": 45, "100 K": 42, "200 K": 28, "298 K": 5, "600 K": -107, "1000 K": -314}, "vibrational_entropy_J_per_K_mol_atoms": {"50 K": 2.2, "100 K": 7.9, "200 K": 18.8, "298 K": 27.0, "600 K": 43.1, "1000 K": 55.6}, "isochoric_heat_capacity_J_per_K_mol_atoms": {"50 K": 4.8, "100 K": 11.9, "200 K": 19.1, "298 K": 21.8, "600 K": 24.1, "1000 K": 24.6}, "isochoric_specific_heat_at_298_K_J_per_g_K": 0.645, "mean_on_site_force_constant_N_per_m": {"Ca": 85, "Si": 306, "S": 136}, "rms_displacement_along_one_axis_at_298_K_Å": {"Ca": 0.114, "Si": 0.094, "S": 0.109}, "rms_displacement_along_one_axis_at_0_K_Å": {"Ca": 0.055, "Si": 0.049, "S": 0.055}, "rms_displacement_by_axis_at_298_K_Å": {"Ca": {"a": 0.121, "b": 0.112, "c": 0.111}, "Si": {"a": 0.1, "b": 0.098, "c": 0.084}, "S": {"a": 0.114, "b": 0.111, "c": 0.101}}}, "ground_state": {"method": "r²SCAN", "program": "dft", "energy_above_hull_meV_per_atom": 0, "magnetic_order": "none"}, "notes_on_the_results": {"notes": ["The zone's boundary is listed only where a wave doubles the cell. The softest mode there has 54% of its kinetic energy on S, 35% on Ca and 11% on Si, and moves the atoms mostly along b.", "The remaining notes are on the crystal's structure and ground state.", "Learned potentials relaxed some other structures of this formula and put them higher, and DFT didn't calculate them, so one may still be lower."]}, "run_times": {"this_property": ["r²SCAN single point (28 atoms, 32 k-points): 51 s on 4 vCPUs (AMD EPYC).", "r²SCAN single point, 114 runs: from 14 s (28 atoms, 32 k-points) to 45 s (56 atoms, 16 k-points) on 16 vCPUs (AMD EPYC), summing to 57 min.", "r²SCAN DFPT permittivity and Born charges with their ground state (28 atoms, 18 k-points, further k-points of its own for the field's response): 26 s on 16 vCPUs (AMD EPYC).", "phonopy, phonon spectrum and thermal properties from given force constants (28 atoms): 4 s on 4 vCPUs (AMD EPYC).", "phonopy, phonon density of states from given force constants (28 atoms): 2 s on 4 vCPUs (AMD EPYC).", "phonopy, phonon dispersion from given force constants (28 atoms): 1 s on 4 vCPUs (AMD EPYC).", "Together these used 16 vCPU-hours."]}}